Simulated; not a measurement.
{"formula": "Sr2Ir4Ge3As", "space_group": "P-4m2", "property": "electric field gradients and quadrupole couplings", "method": {"name": "r²SCAN", "program": "dft", "known_error": "These runs use's own PAW data, which differ from the ground state's."}, "notes": ["The gradients are for atoms at rest. Vzz is the tensor's principal value of largest size. A coupling is the size of eQVzz/h, for the isotope's tabulated quadrupole moment Q (Stone, IAEA, INDC(NDS)-0833, 2021). A site's number counts its element's sites in the structure's order.", "Spin–orbit coupling is left out, which can move the gradients at and beside Ir. In our tests it moved some heavy elements' by next to nothing, and Bi's in Bi₂Se₃ by over half."], "caution": "Some of these results are doubtful; see the notes after them.", "values": {"sites": {"Sr": {"Vzz_1e21_V_per_m2": 1.26, "asymmetry": 0.91, "isotope": "87Sr", "quadrupole_coupling_size_MHz": 9.32, "highest_NQR_line_MHz": 1.44}, "Ir1": {"Vzz_1e21_V_per_m2": 10.7, "asymmetry": 0.0, "Vzz_axis": "along c", "isotope": "191Ir", "quadrupole_coupling_size_MHz": 211, "highest_NQR_line_MHz": 106}, "Ir2": {"Vzz_1e21_V_per_m2": 11.2, "asymmetry": 0.0, "Vzz_axis": "along c", "isotope": "191Ir", "quadrupole_coupling_size_MHz": 221, "highest_NQR_line_MHz": 110}, "Ir3": {"Vzz_1e21_V_per_m2": 12.6, "asymmetry": 0.88, "Vzz_axis": "at right angles to c", "isotope": "191Ir", "quadrupole_coupling_size_MHz": 248, "highest_NQR_line_MHz": 139}, "Ge1": {"Vzz_1e21_V_per_m2": -6.57, "asymmetry": 0.0, "isotope": "73Ge", "quadrupole_coupling_size_MHz": 31.1, "highest_NQR_line_MHz": 5.19}, "Ge2": {"Vzz_1e21_V_per_m2": -4.71, "asymmetry": 0.05, "isotope": "73Ge", "quadrupole_coupling_size_MHz": 22.3, "highest_NQR_line_MHz": 3.72}, "As": {"Vzz_1e21_V_per_m2": -7.71, "asymmetry": 0.0, "isotope": "75As", "quadrupole_coupling_size_MHz": 57.9, "highest_NQR_line_MHz": 29.0}}}, "structure": {"cell": {"a": 4.326, "c": 10.052}, "sites": [["Sr", "2g", 0, 0.5, 0.253], ["Ir", "1a", 0, 0, 0], ["Ir", "1b", 0.5, 0.5, 0], ["Ir", "2g", 0, 0.5, 0.6213], ["Ge", "1c", 0.5, 0.5, 0.5], ["Ge", "2g", 0, 0.5, 0.8725], ["As", "1d", 0, 0, 0.5]], "relaxed_in": "r²SCAN", "starting_structure": "a calculated one from the Alexandria database"}, "ground_state": {"method": "r²SCAN", "program": "dft", "energy_above_hull_meV_per_atom": 57, "magnetic_order": "none"}, "notes_on_the_results": {"notes": ["By Löwdin's projections in the DFT code, Ir1's d orbitals hold 8.11 electrons, and dxy + dx²−y² − (dxz + dyz)/2 − dz² is −0.29, with z along the axis of Vzz; Ir2's d orbitals hold 8.11 electrons, and dxy + dx²−y² − (dxz + dyz)/2 − dz² is −0.28, with z along the axis of Vzz; Ir3's d orbitals hold 8.13 electrons, and dxy + dx²−y² − (dxz + dyz)/2 − dz² is +0.05, with z along the axis of Vzz. These counts move charge from anions to cations, so they compare only between sites with like neighbours, and to about 0.03 electron. A positive imbalance makes Vzz more positive, but uneven p orbitals, which aren't counted, often outweigh it.", "The gradient at Ir1, Ir2 and Ir3 is less sure than the known error says.", "At Sr, Ge1, Ge2 and As, a coarser mesh of k-points may change the gradient by up to a quarter, or by 0.04 × 10²¹ V/m² where it is small.", "Where the asymmetry is near 1, Vzz's sign and axis say little."]}, "run_times": {"this_property": ["r²SCAN single point with electric field gradients (10 atoms, 2,048 k-points): 2.4 min on 4 vCPUs (Intel Xeon).", "r²SCAN single point with electric field gradients on a coarser k-mesh as a check (10 atoms, 968 k-points): 1.7 min on 4 vCPUs (Intel Xeon).", "r²SCAN single point (10 atoms, 486 k-points): 47 s on 4 vCPUs (AMD EPYC).", "Together these used 20 vCPU-minutes."]}}